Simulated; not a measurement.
{"formula": "NbV2Sn", "space_group": "Ama2", "property": "magnetic moments under pressure", "method": {"name": "r²SCAN, from cells of slightly less and more volume with the shape and atoms relaxed, at 0 K", "program": "dft", "known_error": "In our tests of r²SCAN on three strongly magnetic metals, the net moment's fall with pressure was within 12% of the measured one in two of them, but three times too small in YFe₂, and in 29 crystals whose d ln m/d ln V was 1 or more, another meta-GGA found no magnetic order in half, and typically differed by a factor of two in the rest."}, "notes": ["r²SCAN can give V, Cr or Mn moments that are too large, or that the real metal lacks, and may then make it far too soft. In one test, on ten metals in which a third or more of the atoms were of those elements and had at least 1 μB, three bulk moduli were 24 to 43% below the measured ones, and the rest within 18%.", "The values leave out spin–orbit coupling.", "The remaining notes are on the crystal's structure and ground state.", "r²SCAN can give a metal moments that are too large, or that the real one lacks, and can choose the wrong order."], "caution": "The crystal's structure or ground state is in some doubt; see the notes after the results.", "structure": {"cell": {"a": 5.103, "b": 7.195, "c": 7.282}, "sites": [["Nb", "4b", 0.25, 0.122, 0], ["V", "4a", 0, 0, 0.3615], ["V", "4b", 0.25, 0.3678, 0.2568], ["Sn", "4b", 0.25, 0.237, 0.6221]], "relaxed_in": "r²SCAN", "starting_structure": "a calculated one from the Open Quantum Materials Database"}, "values": {"log_moment_slope_with_log_volume": 4.05, "hydrostatic_bulk_modulus_GPa": 134}, "ground_state": {"method": "r²SCAN", "program": "dft", "energy_above_hull_meV_per_atom": 44, "magnetic_order": "ferrimagnetic"}, "notes_on_the_results": {"notes": ["With 2% less and more volume (steps of 0.02 in ln V), and the shape and atoms relaxed, in the same magnetic order, the pressure changes by +2.80 and −2.57 GPa, which is a bulk modulus of 134 GPa. Each 1% of volume changes a by 0.30%, b by 0.47% and c by 0.23%.", "The integral of the spin density's size, which is 0.80 μB per atom, changes by −8.32% when squeezed and by +7.88% when stretched, so d ln m/d ln V is 4.05. The net moment changes by −0.046 and +0.050 μB per formula unit.", "The remaining notes are on the crystal's structure and ground state.", "In its magnetic order, a distortion strains the crystal by up to 0.3% and shifts atoms by up to 0.05 Å, which is averaged out in the structure that is given."]}, "run_times": {"this_property": ["r²SCAN relaxation in a fixed cell, 9 runs (8 atoms, 640 k-points, spin-polarised): from 74 s (4 steps) to 3.2 min (5 steps) on 16 vCPUs, summing to 18 min."]}}